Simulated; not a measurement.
{"formula": "Cu3AsS4", "space_group": "I-42m", "property": "Raman spectrum", "method": {"name": "harmonic modes at Γ, from force constants by perturbation theory in r²SCAN", "program": "The DFT code, with our own scripts for the modes and their symmetries", "known_error": "In our tests on 8 metals, half of 23 measured Raman lines were met within 2.1%, but three were 13 to 15% off."}, "notes": ["Only a few kinds of bond are examined in naming a mode's motion, so it may also stretch others.", "The lines' areas aren't calculated.", "The k-points can move a metal's low modes far: in our tests a denser mesh raised one by half in one metal, and made a large imaginary one real in another.", "The remaining notes are on the crystal's structure and ground state.", "r²SCAN puts Cu's and Ag's filled d levels too high, so such a compound's gap is typically 0.6 to 1.1 eV too narrow, and can close."], "caution": "Some of these results are doubtful; see the notes after them.", "values": {"lines_allowed_by_symmetry": 14, "strongest_line_cm-1": null, "strongest_line_percent_of_area": null, "strongest_line_efficiency_1e-9_per_cm_per_sr": null, "total_efficiency_1e-9_per_cm_per_sr": null, "lines": [{"frequency_cm-1": 75, "symmetry": "E", "kinetic_energy_and_motion": "Cu 81%, S 16%"}, {"frequency_cm-1": 89, "symmetry": "B1", "kinetic_energy_and_motion": "Cu 88%"}, {"frequency_cm-1": 107, "symmetry": "E", "kinetic_energy_and_motion": "Cu 66%, As 21%"}, {"frequency_cm-1": 109, "symmetry": "B2", "kinetic_energy_and_motion": "Cu 72%, As 20%"}, {"frequency_cm-1": 157, "symmetry": "E", "kinetic_energy_and_motion": "Cu 69%, As 19%"}, {"frequency_cm-1": 172, "symmetry": "B2", "kinetic_energy_and_motion": "Cu 63%, As 24%"}, {"frequency_cm-1": 252, "symmetry": "B2", "kinetic_energy_and_motion": "S 80%, Cu 16%; stretches Cu–S"}, {"frequency_cm-1": 252, "symmetry": "E", "kinetic_energy_and_motion": "S 74%, Cu 20%; stretches Cu–S"}, {"frequency_cm-1": 276, "symmetry": "E", "kinetic_energy_and_motion": "S 85%, Cu 15%; stretches Cu–S"}, {"frequency_cm-1": 276, "symmetry": "A1", "kinetic_energy_and_motion": "S 100%; stretches As–S and Cu–S"}, {"frequency_cm-1": 311, "symmetry": "A1", "kinetic_energy_and_motion": "S 100%; stretches Cu–S"}, {"frequency_cm-1": 313, "symmetry": "E", "kinetic_energy_and_motion": "S 68%, As 32%; stretches As–S"}, {"frequency_cm-1": 323, "symmetry": "B1", "kinetic_energy_and_motion": "S 88%; stretches Cu–S"}, {"frequency_cm-1": 331, "symmetry": "B2", "kinetic_energy_and_motion": "S 67%, As 33%; stretches As–S"}], "optical_modes_by_where_symmetry_allows_them": {"Raman": "2A1 + 2B1", "Raman and infrared": "4B2 + 6E", "neither Raman nor infrared": "A2"}}, "structure": {"cell": {"a": 5.259, "c": 10.481}, "sites": [["Cu", "2a", 0, 0, 0], ["Cu", "4d", 0, 0.5, 0.25], ["As", "2b", 0, 0, 0.5], ["S", "8i", 0.2531, 0.2531, 0.1258]], "relaxed_in": "r²SCAN", "starting_structure": "a calculated one from the Materials Cloud three-dimensional crystals database, as copied in the data set Massive Atomic Diversity"}, "ground_state": {"method": "r²SCAN", "program": "dft", "energy_above_hull_meV_per_atom": 22, "magnetic_order": "none"}, "notes_on_the_results": {"notes": ["In r²SCAN the crystal has no gap, so any laser would be in resonance.", "A separate calculation of its harmonic spectrum, by frozen waves, found no imaginary mode at its own wavevectors."]}, "run_times": {"this_property": ["r²SCAN DFPT Γ-point phonons with their ground state (8 atoms, 600 k-points): 8.8 min on 16 vCPUs (AMD EPYC)."]}}